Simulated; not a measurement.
{"formula": "Ca2HoTaO6", "space_group": "P2_1/c", "property": "electric field gradients and quadrupole couplings", "method": {"name": "r²SCAN", "program": "our DFT code", "known_error": "In our tests on 74 crystals, 83 quadrupole couplings of various elements lay typically 10% from the measured ones, and within 25% four times in five, though small ones can be far off."}, "notes": ["The gradients are for atoms at rest. Vzz is the tensor's principal value of largest size. A coupling is the size of eQVzz/h, for the isotope's tabulated quadrupole moment Q (Stone, IAEA, INDC(NDS)-0833, 2021). A site's number counts its element's sites in the structure's order.", "Spin–orbit coupling is left out, which can move the gradients at and beside Ta. In our tests it moved some heavy elements' by next to nothing, and Bi's in Bi₂Se₃ by over half.", "Any hyperfine field from the 4f moments of Ho is left out.", "The remaining notes are on the crystal's structure and ground state.", "Ho is calculated as trivalent, with its 4f electrons held in the core, so their moment and levels are left out. Its PAW file is pslibrary's, regenerated with an added f projector that was set by agreement with VASP.", "The gap in r²SCAN is usually too narrow, but the 4f levels that are left out, above all Pr's and Tb's, can really lie inside a wide gap, and make the real one narrower still.", "The ground state's values with spin–orbit coupling are our DFT code's without it, plus the changes that VASP finds in r²SCAN, since our DFT code can't add it with our PAW files that hold 4f electrons in the core."], "caution": "Some of these results are doubtful; see the notes after them.", "structure": {"cell": {"a": 5.575, "b": 5.8, "c": 9.77, "beta": 124.72}, "sites": [["Ca", "4e", 0.2617, 0.0538, 0.7469], ["Ho", "2a", 0, 0, 0], ["Ta", "2d", 0.5, 0, 0.5], ["O", "4e", 0.1541, 0.0468, 0.2659], ["O", "4e", 0.2649, 0.6847, 0.0544], ["O", "4e", 0.3849, 0.2145, 0.0646]], "relaxed_in": "r²SCAN", "starting_structure": "a calculated one from the Materials Project"}, "values": {"sites": {"Ca": {"Vzz_1e21_V_per_m2": -2.69, "asymmetry": 0.52, "isotope": "43Ca", "quadrupole_coupling_size_MHz": 2.65, "highest_NQR_line_MHz": 0.552}, "Ho": {"Vzz_1e21_V_per_m2": null}, "Ta": {"Vzz_1e21_V_per_m2": 6.31, "asymmetry": 0.97, "isotope": "181Ta", "quadrupole_coupling_size_MHz": 484, "highest_NQR_line_MHz": 93.1}, "O1": {"Vzz_1e21_V_per_m2": -0.73, "asymmetry": 0.48, "Vzz_axis": "at 80° to its shortest bond (to Ta)", "isotope": "17O", "quadrupole_coupling_size_MHz": 0.451, "highest_NQR_line_MHz": 0.13}, "O2": {"Vzz_1e21_V_per_m2": 1.4, "asymmetry": 0.53, "Vzz_axis": "at 85° to its shortest bond (to Ta)", "isotope": "17O", "quadrupole_coupling_size_MHz": 0.865, "highest_NQR_line_MHz": 0.247}, "O3": {"Vzz_1e21_V_per_m2": -1.35, "asymmetry": 0.68, "Vzz_axis": "at 83° to its shortest bond (to Ta)", "isotope": "17O", "quadrupole_coupling_size_MHz": 0.833, "highest_NQR_line_MHz": 0.232}}}, "ground_state": {"method": "r²SCAN", "program": "our DFT code", "energy_above_hull_meV_per_atom": 0, "magnetic_order_without_4f_moments": "none"}, "notes_on_the_results": {"notes": ["In 10²¹ V/m², Vzz comes out as +6.75 (asymmetry 0.69) at Ho. That isn't given as a value, since the 4f electrons are frozen as a round shell, which leaves out their own gradient.", "By Löwdin's projections, O1's p orbital along the axis of Vzz holds 1.69 electrons, and the two across it 1.67 each on average; O2's p orbital along the axis of Vzz holds 1.67 electrons, and the two across it 1.67 each on average; O3's p orbital along the axis of Vzz holds 1.69 electrons, and the two across it 1.66 each on average. These counts move charge from anions to cations, so they compare only between sites with like neighbours, and to about 0.03 electron. In our tests an imbalance of under 0.2 electron followed the gradient poorly.", "Where the asymmetry is near 1, Vzz's sign and axis say little.", "The remaining notes are on the crystal's structure and ground state.", "Learned potentials relaxed some other structures of this formula and put them higher, and DFT didn't calculate them, so one may still be lower."]}, "run_times": {"this_property": ["Our DFT code, r²SCAN single point with electric field gradients (20 atoms, 150 k-points): 9 s on 16 vCPUs (AMD EPYC).", "Our DFT code, r²SCAN single point (20 atoms, 150 k-points): 17 s on 16 vCPUs (AMD EPYC).", "Together these used 6.9 vCPU-minutes."]}}